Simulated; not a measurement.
{"formula": "Nb4SiC2", "space_group": "Cmcm", "property": "orbital make-up of the electronic states", "method": {"name": "r²SCAN, with Löwdin's projections of the states", "program": "our DFT code", "known_error": "In our tests on 61 crystals, our DFT code and VASP agreed within 0.05 eV on a centre and 1 point on a share nine times in ten, but another choice of orbitals often changes a share by 10 to 60% of itself, and typically moves a centre by 0.1 eV, or by 0.3 for an early metal's d and 0.7 for a metal's p."}, "notes": ["Our DFT code projects the states on free atoms' orbitals, made orthogonal by Löwdin's method, and our own script averages over energy, so counts and shares are approximate.", "A shell's centre is the mean energy of the middle 80% of its filled states, over all its element's atoms, and its marks are the means around their 10% and 90% points. Its count includes its share of the bonds, so a formally empty shell has one too.", "Energies are from the Fermi level, and states are counted down to −17 eV. A shell may have gaps between its marks, so its centre is a mean and needn't be a level. Weight in a distant band can pull a mark far out, and the centre too.", "Densities of states are of both spins, and are converged to about 5%, except beside narrow peaks and in dips. Those at the Fermi level are averaged over about 0.1 eV, so beside a steep edge they take in its tail.", "The rest of the states lies in shells that aren't named, such as most elements' outer s, or in no orbital, as between the atoms. Most metals' empty p shells aren't projected on, so their neighbours' counts and shares take in part of that weight."], "values": {"filled_shells": {"Nb 4d": {"electrons_per_atom": 4.1, "centre_eV": -3.34, "lower_mark_eV": null, "upper_mark_eV": -0.8}, "Si 3p": {"electrons_per_atom": 2.8, "centre_eV": -3.83, "lower_mark_eV": -5.8, "upper_mark_eV": -2.1}, "C 2p": {"electrons_per_atom": 3.2, "centre_eV": -4.48, "lower_mark_eV": -6.0, "upper_mark_eV": -2.9}}, "states_at_the_fermi_level_per_eV_per_atom": 0.36, "mean_states_per_eV_per_atom_in_ranges_from_the_fermi_level": {"−1.5 to 0 eV": 0.37, "−0.3 to 0 eV": 0.3, "0 to 0.3 eV": 0.42, "0 to 1.5 eV": 0.53}, "shares_at_the_fermi_level_percent": {"Nb 4d": 86, "C 2p": 6, "Si 3p": 3, "the rest": 5}, "states_at_the_fermi_level_per_eV_per_atom_of_its_element": {"Nb 4d": 0.53, "Si 3p": 0.082, "C 2p": 0.077}}, "structure": {"cell": {"a": 3.301, "b": 10.445, "c": 11.081}, "sites": [["Nb", "4a", 0, 0, 0], ["Nb", "4c", 0, 0.4251, 0.25], ["Nb", "8f", 0, 0.2672, 0.6099], ["Si", "4c", 0, 0.1071, 0.25], ["C", "8f", 0, 0.3632, 0.0622]], "relaxed_in": "r²SCAN", "starting_structure": "a calculated one from the Alexandria database"}, "ground_state": {"method": "r²SCAN", "program": "our DFT code", "energy_above_hull_meV_per_atom": 51, "magnetic_order": "none"}, "notes_on_the_results": {"notes": ["Part of Nb 4d lies far down, among the s bands, which pull its lower mark down to −7.8 eV, so that isn't given as a value.", "Within 1.5 eV of the Fermi level the density of states, per eV and atom and averaged over about 0.1 eV, is highest (0.63) at the upper end of that range. Within 1.5 eV of the Fermi level it is lowest (0.27) at −0.95 eV."]}, "run_times": {"this_property": ["Our DFT code, r²SCAN single point with density of states (14 atoms, 484 k-points, 2,646-point k-mesh for the density of states): 39 s on 16 vCPUs (AMD EPYC)."]}}